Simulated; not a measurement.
{"material": "amorphous Ge₁₆Se₅₇S₂₇", "nominal_atomic_percent": {"Ge": 16.0, "S": 27.0, "Se": 57.0}, "how_its_cells_were_made": "A learned potential (a NEP) cooled 6 melts of about 100 atoms (starting temperature 1200 K) at 0.7 K/ps, under 0.3 GPa, and another, PET-MAD, annealed them. VASP, in r²SCAN+rVV10 without spin, then relaxed each glass's atoms and volume at 0 K. The melts were cooled under a load, which was chosen to bring six trial glasses near their measured densities. So fast a quench leaves more disorder than a real glass has, and the composition may really crystallise or unmix.", "cell": "Number 1 of 6. One cell's values scatter about the glass's.", "atoms_in_the_cell": {"Ge": 16, "S": 27, "Se": 57}, "structure": {"method": "A learned potential's quench, last relaxed in r²SCAN+rVV10 by our DFT code.", "cubic_cell_side_angstrom": 14.476, "positions_angstrom": {"Ge": [[8.8, 3.12, 10.54], [11.49, 7.22, 2.98], [2.03, 2.35, 12.0], [0.83, 1.35, 6.75], [12.76, 0.44, 4.65], [7.35, 10.71, 8.82], [5.86, 1.7, 12.33], [3.4, 0.73, 0.21], [2.67, 5.77, 12.58], [4.2, 12.65, 1.28], [10.3, 0.46, 11.76], [6.9, 12.26, 5.52], [3.53, 5.53, 0.92], [13.98, 8.1, 6.97], [10.79, 9.28, 5.77], [9.59, 13.96, 4.05]], "S": [[8.06, 6.57, 14.31], [7.15, 3.52, 12.0], [1.64, 6.35, 0.04], [8.92, 5.01, 9.34], [1.34, 4.39, 11.42], [8.51, 14.4, 13.08], [11.77, 7.69, 7.0], [4.01, 2.13, 6.33], [1.7, 12.1, 9.13], [8.41, 11.33, 10.75], [0.47, 7.35, 5.09], [12.3, 7.21, 0.89], [8.2, 9.66, 11.95], [10.95, 11.34, 6.65], [8.69, 11.89, 4.19], [4.45, 4.81, 13.48], [1.8, 2.21, 14.21], [11.67, 13.44, 3.38], [3.82, 10.64, 2.17], [12.01, 13.73, 12.62], [10.17, 4.34, 7.84], [2.9, 0.47, 6.98], [7.45, 12.65, 7.65], [6.88, 14.2, 11.86], [8.73, 7.89, 1.24], [4.01, 1.89, 11.02], [3.33, 0.01, 2.3]], "Se": [[4.67, 4.85, 8.75], [6.5, 9.85, 13.36], [5.49, 10.39, 5.24], [0.54, 6.95, 8.78], [8.52, 8.49, 5.84], [3.59, 11.33, 6.32], [3.44, 13.16, 9.95], [0.04, 1.16, 3.27], [12.22, 4.9, 8.43], [0.88, 3.0, 8.45], [5.41, 6.22, 6.94], [9.98, 14.28, 9.52], [5.1, 6.99, 1.91], [8.44, 1.26, 2.89], [14.14, 4.98, 2.56], [10.15, 2.83, 2.38], [0.4, 11.29, 4.07], [9.86, 0.43, 6.22], [12.35, 10.96, 8.32], [3.02, 3.8, 2.47], [0.43, 0.78, 11.16], [0.25, 11.7, 10.77], [5.26, 6.17, 10.54], [0.77, 9.56, 11.58], [10.88, 2.76, 11.61], [13.62, 0.61, 13.22], [6.05, 14.29, 4.58], [5.53, 1.76, 0.17], [8.46, 8.69, 8.18], [6.57, 12.97, 1.07], [7.28, 10.74, 0.93], [5.12, 3.72, 3.59], [9.01, 3.13, 0.25], [0.81, 9.37, 0.96], [2.5, 8.22, 5.34], [3.19, 13.07, 13.63], [3.42, 7.52, 11.16], [5.15, 9.95, 9.3], [4.57, 11.42, 11.04], [9.69, 5.15, 13.79], [12.52, 5.44, 4.23], [0.65, 2.77, 4.87], [8.25, 1.36, 9.09], [12.68, 5.04, 0.76], [6.36, 4.98, 2.04], [13.69, 14.12, 6.73], [13.86, 7.97, 10.55], [3.16, 9.54, 0.41], [11.79, 9.48, 3.63], [11.21, 2.13, 5.34], [13.21, 2.95, 9.43], [3.82, 6.23, 5.28], [0.36, 11.5, 1.71], [2.25, 12.56, 4.86], [9.16, 6.69, 3.06], [14.33, 10.44, 7.17], [6.03, 1.34, 6.4]]}}, "density": {"method": "The volume that VASP's r²SCAN+rVV10 gave after the learned potential's quench.", "known_error": "It was about 4% under the measured density in 32 chalcogenide glasses and films.", "g_per_cm3": 3.57}, "thermal_conductivity": {"method": "Calculated by the harmonic theory of Allen and Feldman, in r²SCAN+rVV10 without spin, by our plane-wave PAW DFT code. That relaxed the cell's atoms again at its volume, to 0.003 eV/Å, and found its force constants by perturbation theory, at 300 eV and Γ. They were interpolated to 4×4×4 wavevectors, with the long-ranged forces of the Born charges. A mode's diffusivity sums its couplings to the others by the heat flux, and we gave that sum's delta function a Gaussian's standard deviation of 0.44 meV, which is four spacings of the lower half of the modes. The modes have Bose–Einstein statistics, and the structure is frozen at every temperature. Anharmonicity, the long free paths of sound waves, any electrons' heat and a film's interfaces are left out.", "known_error": "It usually reads low, and it failed its check on changes. For about 35 chalcogenide glasses and films at room temperature, it gave a median of about 0.75 of the measured value, and 0.6 to 1.15 for eight in ten. Most bulk selenides read about 0.7, as did Ge₂Sb₂Te₅, the best-measured film, while one laboratory's films and two Te-rich glasses mostly read high. It followed the changes among bulk Ge–Ga–Se glasses, but among like tellurides it did worse than assuming none. Other temperatures are unchecked, and many such glasses soften or crystallise below 600 K.", "at_300_k_w_per_m_k": 0.12, "along_x_y_and_z_at_300_k_w_per_m_k": [0.152, 0.0954, 0.112], "by_temperature_w_per_m_k": {"100 K": 0.108, "150 K": 0.114, "200 K": 0.117, "250 K": 0.119, "300 K": 0.12, "400 K": 0.121, "500 K": 0.121, "600 K": 0.121}}, "dielectric_response": {"method": "Perturbation theory in r²SCAN+rVV10 by our DFT code, on one shifted k-point, with the ions' part from the harmonic modes at Γ. One soft mode can dominate that part in a cell.", "known_error": "These weren't checked against measurements, and defect levels in a quenched cell's gap can inflate them. In 99 chalcogenide cells the electronic constant was a median 6% above that of a method in VASP, and the static one 9%.", "electronic_dielectric_constant": 5.64, "static_dielectric_constant": 6.87, "mean_born_charges_e": {"Ge": 2.43, "S": -0.93, "Se": -0.24}}, "run_times": ["r²SCAN+rVV10 relaxation, perturbation theory with a field and Allen–Feldman sums in our DFT code (100 atoms): 798 s on 16 vCPUs (AMD EPYC)."]}